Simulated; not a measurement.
{"title": "A matched pair for the selective deposition of Si: SiH₄, with no inhibitor, on Cl-terminated SiGe and on SiO₂", "precursor": "SiH₄ [silane]", "series": ["Selective deposition: SiH₄ [silane], with no inhibitor, on two surfaces. The first is each member in turn, and the second is amorphous SiO₂ with 4.1 OH per nm²", "Selective deposition: each precursor, with no inhibitor, on two surfaces. The first is Si₀.₅Ge₀.₅(100)-(2×1), with one Cl on each dimer atom, and the second is amorphous SiO₂ with 4.1 OH per nm²"], "method": "Plane-wave PAW DFT, on periodic slabs. Learned potentials quenched any glass and proposed the poses and paths, and r²SCAN+rVV10 refined the lowest, so it gives the structures, bond lengths and charges. The other functionals' energies are single points on those structures, with hybrids only where the slab has a gap. A lower pose or path may exist, and only a few sorts of first reaction were searched.", "known_errors": "Such calculations failed our test of whether they predict a measured selectivity. A kinetic rule, which we fixed beforehand, turned their energies into a call of growth on one surface, on the other, or with no selectivity. It was right for 22 of 50 published cases (44%), where always saying “no selectivity” is right for 25. Of the 25 selective cases it got 6 and had 3 backwards, and it called 9 of the other 25 selective. Where all the functionals agreed it was right for 19 of 38. On 24 further cases it got 11, as does that same guess. This tests the slabs, the energies and that rule together, and says nothing of any one energy's accuracy. The simpler comparisons of rates that are given here weren't tested themselves, and neither they nor the methods' agreement should be read as a forecast of whether or where a film grows. Each surface is one small, ideal patch, which is taken to stay as it is. A rate is that of the most reactive site that was found, however scarce, so a face with few such sites can seem as reactive as one with many. Steps, grain boundaries, dirt, later reactions, the precursor's decomposition in the gas and the growth of nuclei are left out, so a ratio of first steps' rates isn't a film's selectivity. This method's transition states missed our check against measurements: r²SCAN+rVV10 put 18 of 19, mostly of small molecules on silicon and metals, lower against the gas than experiments do, and was off by 0.38 eV on average (76% of their mean size, or 3.7 decades in a rate at 250 °C), and rev-vdW-DF2 by 0.30 eV (59%). A second check judged r²SCAN+rVV10's mean errors by pass marks that we fixed beforehand. Its measurements are mostly of small molecules, and its desorptions mostly of weakly bound ones, near 200 K. The 55 free-energy barriers to desorption from metals were 22% off, mostly too high, which passes, but is no better than guessing one value for all (rev-vdW-DF2 was 30% off, mostly too low, and misses). Without Au and Ag r²SCAN+rVV10's error is 32%, which would miss. The 31 on bare oxides and graphite were 18% off, which passes (rev-vdW-DF2 was 29% off, and misses). The 20 prefactors of desorption were 1.5 decades off, mostly too high, which only just passes, but is no better than guessing one value for all. The 16 free-energy barriers to a first reaction on metals were 26% off, mostly too low, which misses (rev-vdW-DF2 was 26% off, mostly too low, and misses). The 14 free-energy barriers to a layer's decomposition on metals were 51% off, mostly too high, which misses, and is no better than guessing one value for all (rev-vdW-DF2 was 50% off, and misses). The worst was four times too high, in a perfect layer that left its fragments no free site, and 3 more layers gave no value. The 10 chances that a precursor reacts at a collision were 4.2 decades off, too high in 8, which misses, and is no better than guessing one value for all (rev-vdW-DF2 was 4.0 decades off, too high in 8, and misses). About half of those references are our estimates from the dose that saturates a face, whereas the calculation is for its best site. The 12 chances that H₂ or CH₄ reacts at a collision with a metal were 1.6 decades off, too high in 12, which passes (rev-vdW-DF2 was 1.0 decades off, too high in 10, and passes). The 43 full layers' densities were 27% off, which misses. On metals the outcome was right for 42 of 43 molecules that react on heating, and 18 of 27 that leave whole, which misses. Another 5 of its slowest cases hadn't ended. No rate was checked for a precursor of Mo, Ru or Hf, on a native oxide, or for any precursor on a layer. The SiO₂ slab isn't in its lowest form. The values here count from the slab as it was prepared, unless they say otherwise.", "definitions": "Energies are electronic ones, in eV, with no zero-point term. A binding energy, a top and a reaction energy count from the surface and the molecule apart, and are negative where they lie lower. A reaction's top is its highest saddle, or what stands in for one, and its products may lie higher still. Its barrier is that top above the whole molecule's bound state, as it's given. No barrier was searched between that state and the gas or a path's start, so the desorption barrier is taken as the binding's size. A reaction's values are those of the site where its path was followed, and its product may lie lower at another. A table of the fastest reaction's rates takes each method's own fastest at each temperature. A star marks what is bound to the surface, and ·H a molecule or ligand that has taken up a hydrogen.", "rates": {"about": "Rates are by transition-state theory, from each named method's energies on r²SCAN+rVV10's structures, with a value for each temperature. The spread is the range of the methods' logarithms. rev-vdW-DF2 and optB88-vdW are close kin, so their agreement shows little. Gases are ideal, with their translation, rigid rotation, symmetry number and spin. Calculated vibrations are r²SCAN+rVV10's harmonic ones, of the whole molecule and of the surface's light atoms that it engages. A small imaginary one counts as real, and any under 50 cm⁻¹ is raised to that. Estimated vibrations come from a rule of ours, which turns a gas's rigid motions into soft vibrations and is fitted to calculated ones, so their prefactors are only typical ones. On 919 calculated states, most of them outside that fit, it misses the free energy's thermal part by 12% on average (about 13-fold in a rate at 280 °C), and by far more with bulky ligands, so it's shifted to match a like calculated state where there is one. Every site is taken to cover 0.2 nm², to match the calculated one, to ignore its neighbours and to trap each molecule that strikes it while it's empty. Desorption follows from that by detailed balance. “At once” marks a constant over kT/h, about 10¹³ s⁻¹, where this theory fails and no spread is given. A reaction's rate is how fast an unreacted site is converted for good, if that were its only reaction. A product can fall back until its by-product leaves, or until a further step uses it up, which is assumed to take a second. Only the time that a site spends unreacted is counted, so a rate can exceed that step's. The rate includes the wait for a molecule, so it can't exceed the collisions, and methods that all reach that limit may still differ on the barrier. Tunnelling, other conformers and a weakly bound molecule's free gliding are left out, so the spread isn't the whole error. These are single steps on an ideal face, and not rates of growth.", "celsius": [400, 500, 600], "pressures_Pa": {"precursor": 10}}, "surfaces": {"Cl-terminated SiGe": {"is": "Si₀.₅Ge₀.₅(100)-(2×1), with one Cl on each dimer atom", "note": "The alloy is one random arrangement, with each layer half Ge and every dimer Si–Ge, whereas Ge gathers at a real face.", "slab's_band_edges_from_the_vacuum_eV": {"r²SCAN+rVV10": {"highest_filled": -6.31, "lowest_empty": -4.83}, "HSE06-D3(BJ)": {"highest_filled": -6.61, "lowest_empty": -4.71}}}, "SiO₂": {"is": "amorphous SiO₂ with 4.1 OH per nm²", "note": "This is one patch of 1.5 nm² of one glass, whose sites differ from each other and from other patches'. It has strained small rings, and hollows about 5 Å deep.", "slab's_band_edges_from_the_vacuum_eV": {"r²SCAN+rVV10": {"highest_filled": -8.15, "lowest_empty": -1.93}, "HSE06-D3(BJ)": {"highest_filled": -9.09, "lowest_empty": -1.75}}}}, "precursor_on_the_clean_surfaces": {"Cl-terminated SiGe": {"cell": "1.22 nm², 80 atoms before the gas, 2×2 k-points and 510 eV", "whole_molecule": {"held_by": "no bond or hydrogen bond, going by distances", "shortest_distances_Å": {"its Si to the face's Cl": 3.62}, "binding_energy_eV": {"r²SCAN+rVV10": -0.14, "rev-vdW-DF2": -0.13, "optB88-vdW": -0.19, "HSE06-D3(BJ)": -0.18, "ωB97M-V": -0.16, "spread": "0.06 eV (43%)"}, "vibrations": "calculated", "desorption": {"log10_prefactor_per_second_at_500_C": 12.6, "log10_rate_constant_per_second": {"r²SCAN+rVV10": [12.8, 12.8, 12.7], "rev-vdW-DF2": [12.9, 12.8, 12.8], "optB88-vdW": [12.4, 12.4, 12.4], "HSE06-D3(BJ)": [12.5, 12.5, 12.5], "ωB97M-V": [12.6, 12.6, 12.6], "spread": [0.5, 0.4, 0.4]}}}, "fastest_reaction_by_r²SCAN+rVV10_at_500_C": {"equation": "Cl* + SiH₄ → H* + SiH₃Cl", "sort": "a swap of its H for the face's Cl", "lengths_at_its_top_Å": {"Si–H, parting": 1.65, "Si–Cl, forming": 2.6, "H–Ge, forming": 1.69}, "barrier_eV": {"r²SCAN+rVV10": 1.33, "rev-vdW-DF2": 1.23, "optB88-vdW": 1.24, "HSE06-D3(BJ)": 1.28, "ωB97M-V": 1.34, "spread": "0.11 eV (8%)"}, "top_eV": {"r²SCAN+rVV10": 1.2, "rev-vdW-DF2": 1.1, "optB88-vdW": 1.05, "HSE06-D3(BJ)": 1.1, "ωB97M-V": 1.18, "spread": "0.15 eV (12%)"}, "desorption_barrier_of_the_by_product_eV": {"r²SCAN+rVV10": 0.18, "rev-vdW-DF2": 0.17, "optB88-vdW": 0.25, "HSE06-D3(BJ)": 0.23, "ωB97M-V": 0.2, "spread": "0.08 eV (44%)"}, "vibrations": "calculated", "log10_prefactor_per_second_at_500_C": 10.6}, "log10_rate_of_the_fastest_reaction_per_site_per_second": {"r²SCAN+rVV10": [-7.4, -6.2, -5.2], "rev-vdW-DF2": [-6.7, -5.5, -4.6], "optB88-vdW": [-6.3, -5.2, -4.4], "HSE06-D3(BJ)": [-6.7, -5.6, -4.7], "ωB97M-V": [-7.3, -6.1, -5.1], "spread": [1.1, 1.0, 0.8]}, "other_reactions": [{"equation": "SiH₄ → SiH₃* + H*, opening one of the face's Si–Ge bonds", "r²SCAN+rVV10": {"top_eV": 1.78, "reaction_energy_eV": 0.34}, "notes_on_the_results": {"doubts": ["At 500 °C its product mostly falls back."]}}]}, "SiO₂": {"cell": "1.45 nm², 101 atoms before the gas, 1×1 k-points and 540 eV", "whole_molecule": {"held_by": "no bond or hydrogen bond, going by distances", "shortest_distances_Å": {"its Si to the face's O": 3.23}, "bader_charge_of_the_bound_molecule_e": 0.01, "binding_energy_eV": {"r²SCAN+rVV10": -0.33, "rev-vdW-DF2": -0.31, "optB88-vdW": -0.44, "HSE06-D3(BJ)": -0.41, "ωB97M-V": -0.37, "spread": "0.13 eV (39%)"}, "vibrations": "calculated", "desorption": {"log10_prefactor_per_second_at_500_C": 13.7, "log10_rate_constant_per_second": {"r²SCAN+rVV10": [12.5, 12.7, 12.8], "rev-vdW-DF2": [12.6, 12.8, 12.9], "optB88-vdW": [11.7, 11.9, 12.1], "HSE06-D3(BJ)": [11.9, 12.1, 12.3], "ωB97M-V": [12.2, 12.4, 12.5], "spread": [0.9, 0.9, 0.8]}}}, "fastest_reaction_by_r²SCAN+rVV10_at_500_C": {"equation": "O–H* + SiH₄ → O–SiH₃* + H₂", "sort": "exchange of its H with the face's O–H", "lengths_at_its_top_Å": {"O–H, parting": 1.19, "Si–H, parting": 1.71, "H–H, forming": 1.03, "Si–O, forming": 1.83}, "barrier_eV": {"r²SCAN+rVV10": 1.5, "rev-vdW-DF2": 1.48, "optB88-vdW": 1.55, "HSE06-D3(BJ)": 1.64, "ωB97M-V": 1.82, "spread": "0.34 eV (23%)"}, "top_eV": {"r²SCAN+rVV10": 1.17, "rev-vdW-DF2": 1.17, "optB88-vdW": 1.12, "HSE06-D3(BJ)": 1.23, "ωB97M-V": 1.45, "spread": "0.33 eV (28%)"}, "desorption_barrier_of_the_by_product_eV": {"r²SCAN+rVV10": 0.03, "rev-vdW-DF2": 0.03, "optB88-vdW": 0.04, "HSE06-D3(BJ)": 0.05, "ωB97M-V": 0.03, "spread": "0.02 eV"}, "vibrations": "calculated", "log10_prefactor_per_second_at_500_C": 10.7}, "log10_rate_of_the_fastest_reaction_per_site_per_second": {"r²SCAN+rVV10": [-7.2, -6.1, -5.2], "rev-vdW-DF2": [-7.1, -6.1, -5.2], "optB88-vdW": [-6.7, -5.7, -4.9], "HSE06-D3(BJ)": [-7.6, -6.5, -5.6], "ωB97M-V": [-9.2, -7.9, -6.8], "spread": [2.5, 2.2, 1.9]}}}, "comparison": {"about": "These are calculated steps on ideal slabs, and no forecast of whether or where a film grows, even where the methods agree. A rule that we built on such steps called 22 of 50 published cases of selective deposition rightly (44%), where always saying “no selectivity” gets 25. What follows comes from the same states as the rates above. The precursor's uptake is how often an empty site gains it for at least a second. Where the bound molecule stays that long, every collision is assumed to count, less any that a calculated saddle before that state turns back. Otherwise it's the collisions times the chance of its likeliest reaction that leaves its central atom there. It has a range where a product can fall back or carry that atom off, or where the whole molecule, if it ignored its neighbours, would fill most sites but leaves within a second, as the further step that uses that state up takes a second or no time. Where r²SCAN+rVV10 has a by-product leave within that second, its calculated exit is the further step, and gives no range.", "log10_of_the_precursor's_uptake_on_Cl-terminated SiGe_over_that_on_SiO₂": {"r²SCAN+rVV10": ["-8.0 to -0.3", "-8.7 to -0.1", "-9.2 to 0.0"], "rev-vdW-DF2": ["-8.4 to 0.5", "-9.0 to 0.5", "-9.5 to 0.6"], "optB88-vdW": ["-8.4 to 0.4", "-9.0 to 0.5", "-9.5 to 0.5"], "HSE06-D3(BJ)": ["-6.6 to 0.9", "-7.4 to 0.9", "-8.1 to 0.9"], "ωB97M-V": ["-5.0 to 1.9", "-6.0 to 1.8", "-6.8 to 1.7"], "spread": [3.4, 3.0, 2.7]}, "at_500_C": "By r²SCAN+rVV10, on Cl-terminated SiGe the precursor is taken up by reacting (SiH₄ → SiH₃* + H*, opening one of the face's Si–Ge bonds), at under 10^-10 s⁻¹, or at about 10^-6 s⁻¹ if the product of another path (Cl* + SiH₄ → H* + SiH₃Cl), which can fall back or desorb, is used up at once. On SiO₂ the precursor is taken up by reacting (O–H* + SiH₄ → O–SiH₃* + H₂), at about 10^-6 s⁻¹. Its calculated uptake is left undecided between the two by all 5 methods. It's under 10^-4 s⁻¹ on both by all 5 methods."}, "run_times": {"about": "Measured hours of all the calculations that this pair draws on, most of which other records share. A card is a GPU.", "programs": ["dft", "dft", "PET-MAD-S 1.6.0", "simple-dftd3 1.7"], "r²SCAN+rVV10": {"core_hours": 101.18}, "rev-vdW-DF2": {"core_hours": 5.98}, "optB88-vdW": {"core_hours": 6.34}, "HSE06-D3(BJ)": {"core_hours": 67.44}, "ωB97M-V": {"core_hours": 149.11, "card_hours": 0.01}, "searches, and other runs": {"core_hours": 44.63, "card_hours": 0.07}}}